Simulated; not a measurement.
{"material": "amorphous Zn₇₃Al₂₇ oxide", "family": "amorphous oxide semiconductors", "design": {"base": "Zn", "second": "Al", "second_percent": 27, "third": null, "third_percent": 0, "fourth": null, "fourth_percent": 0}, "nominal_atomic_percent": {"Al": 12.65, "O": 53.16, "Zn": 34.19}, "method": "One cell of this glass, which learned potentials quenched from the melt and DFT then relaxed. One cell's values scatter about the glass's. Springs kept the hot anions from pairing. So fast a quench leaves more disorder than a real glass has, and the composition may really crystallise or unmix. VASP then calculated the cells in r²SCAN+rVV10 at one k-point, without spin. A cell counts as relaxed if no force is over 0.15 eV/Å. A learned potential proposes how the ions follow a strain or a field, and directions in which it slides are pinned. That can leave one cell's modulus a fifth too high. The moduli are Voigt's averages, an upper bound. Neighbours are counted within 1.32 times the cation's usual distance to its three nearest anions, and their means are over the cations. The mean bond length averages each kind of bond's median. The formation energy is from the elements' crystals and molecules, whose runs had their own cutoff and k-meshes, with no correction. The electrons' responses are plain r²SCAN's. The spectrum is of independent electrons on a finer mesh, with the empty bands raised by HSE06's shift. Tauc's line is fitted where α is 30,000 to 200,000 per cm, and no gap is given where it ends well below the cells' lowest transitions. The index is at 633 nm, from ε∞ in a finite field, with that spectrum's dispersion.", "check_against_measurements": {"summary": "Against measurements on dense films and bulk glasses of oxides and oxynitrides, this method's mean error, and its root-mean-square error in a change, were: density 1% low and 5% (45 cases); Young's modulus 18% low and 21% (29 cases); index 1% high and 3% (34 cases); dielectric constant κ 3% low and 37% (76 cases); Tauc gap 13% low and 23% (31 cases, and 1 with no value). Over amorphous materials of all sorts, they were 1% high and 2% for 50 bond lengths, and 1% high and 13% for 53 coordination numbers. No formation energy or thermal conductivity was compared.", "properties": {"density": {"bar": "met", "least_change_taken_as_resolved": "12%"}, "Young's modulus": {"bar": "missed, with an error in a change of 21% (23% among films), against a bar of 11% and 64% for predicting no change", "least_change_taken_as_resolved": "26%"}, "refractive index": {"bar": "missed, with an error in a change of 4.1% among films, against a bar of 3.5% and 19% for predicting no change", "least_change_taken_as_resolved": "7%"}, "dielectric constant κ": {"bar": "missed, with an error in a change of 37% (45% among films), against a bar of 15% and 90% for predicting no change", "least_change_taken_as_resolved": "57%"}, "mean bond length": {"bar": "missed, with an error in a change of 2.7% among films, against a bar of 2% and 22% for predicting no change", "least_change_taken_as_resolved": "4%"}, "mean coordination number": {"bar": "missed, with an error in a change of 13% (15% among films), against a bar of 10% and 69% for predicting no change", "least_change_taken_as_resolved": "17%"}}}, "atoms_in_the_cell": {"Al": 12, "O": 51, "Zn": 33}, "density_g_per_cm3": 4.644, "youngs_modulus_gpa": 91.006, "mean_coordination": 3.978, "mean_bond_length_angstrom": 1.906, "formation_energy_ev_per_atom": -2.036, "bulk_modulus_gpa": 95.764, "shear_modulus_gpa": 33.917, "failures": [], "structure_from_the_learned_potential": {"cubic_cell_side_angstrom": 10.601, "positions_angstrom": {"Al": [[9.075, 7.918, 9.785], [1.637, 1.356, 5.71], [6.936, 3.297, 9.448], [6.976, 7.734, 1.561], [3.879, 3.214, 6.745], [3.154, 3.029, 1.254], [0.077, 0.358, 2.92], [6.749, 6.46, 9.377], [0.683, 4.977, 2.989], [9.02, 8.637, 4.085], [3.972, 7.839, 2.268], [3.693, 8.286, 9.725]], "O": [[3.881, 1.853, 7.877], [7.864, 3.351, 0.327], [8.641, 6.011, 9.816], [3.539, 1.686, 2.376], [0.539, 2.279, 6.74], [5.532, 3.562, 6.4], [1.166, 6.613, 2.752], [2.534, 7.904, 8.43], [1.062, 0.038, 1.509], [2.949, 4.732, 7.052], [0.173, 7.753, 10.387], [7.161, 6.03, 1.989], [8.125, 8.593, 2.569], [1.808, 3.866, 2.126], [5.033, 0.23, 4.593], [7.923, 3.645, 7.958], [9.491, 8.229, 8.047], [6.356, 9.848, 7.323], [0.117, 5.55, 7.586], [8.254, 9.614, 5.301], [9.322, 7.04, 4.711], [9.008, 0.734, 7.873], [4.384, 7.754, 5.944], [3.048, 8.941, 3.342], [10.536, 9.409, 3.708], [2.222, 10.374, 6.054], [1.229, 10.508, 8.889], [3.072, 7.939, 0.741], [9.565, 4.625, 2.611], [5.458, 8.591, 1.711], [7.326, 7.897, 10.419], [4.436, 6.355, 3.064], [6.219, 3.13, 2.988], [8.357, 2.727, 5.07], [9.055, 9.83, 10.46], [2.15, 5.517, 10.097], [0.868, 1.451, 4.064], [9.189, 1.199, 2.531], [7.027, 6.733, 7.644], [6.8, 5.45, 4.928], [4.985, 7.163, 9.334], [6.549, 0.632, 1.645], [6.485, 1.582, 9.382], [4.383, 4.188, 0.93], [0.73, 4.229, 4.576], [2.993, 2.473, 5.401], [1.312, 7.66, 5.997], [4.214, 10.005, 9.726], [6.001, 4.804, 9.397], [10.386, 3.096, 9.455], [2.544, 2.359, 10.403]], "Zn": [[5.655, 8.038, 7.41], [5.372, 0.718, 8.039], [2.749, 10.553, 2.331], [10.016, 7.021, 6.497], [1.392, 3.799, 9.947], [7.663, 2.333, 1.893], [6.768, 4.973, 6.945], [8.301, 5.718, 3.75], [0.157, 1.48, 8.526], [1.284, 8.023, 4.086], [1.055, 6.666, 8.881], [9.878, 2.874, 4.011], [2.886, 0.908, 9.244], [5.433, 10.266, 0.53], [8.587, 5.013, 0.93], [8.796, 2.279, 6.801], [1.495, 6.818, 0.913], [5.327, 1.374, 3.099], [3.702, 9.526, 5.159], [8.451, 9.58, 7.22], [2.284, 2.947, 3.744], [0.482, 9.758, 10.527], [8.067, 0.575, 9.542], [9.445, 4.596, 8.712], [2.861, 6.663, 6.733], [1.09, 4.211, 6.499], [5.26, 6.516, 4.759], [6.584, 3.409, 4.829], [8.277, 10.285, 1.636], [5.546, 4.878, 2.248], [6.565, 10.255, 5.301], [4.141, 5.27, 9.938], [1.454, 9.208, 7.37]]}}, "structure_relaxed_by_dft": {"cubic_cell_side_angstrom": 10.565, "positions_angstrom": {"Al": [[9.041, 7.906, 9.76], [1.623, 1.358, 5.707], [6.896, 3.279, 9.392], [6.941, 7.711, 1.549], [3.863, 3.212, 6.741], [3.138, 3.02, 1.232], [0.103, 0.367, 2.901], [6.722, 6.445, 9.334], [0.672, 4.956, 2.99], [9.007, 8.594, 4.056], [3.952, 7.82, 2.266], [3.671, 8.259, 9.69]], "O": [[3.848, 1.843, 7.848], [7.823, 3.355, 0.303], [8.604, 6.005, 9.779], [3.533, 1.703, 2.373], [0.515, 2.269, 6.742], [5.513, 3.552, 6.392], [1.161, 6.589, 2.762], [2.513, 7.872, 8.407], [1.09, 0.061, 1.493], [2.946, 4.727, 7.065], [0.153, 7.707, 10.388], [7.122, 6.009, 1.965], [8.1, 8.548, 2.552], [1.801, 3.862, 2.108], [5.028, 0.257, 4.592], [7.896, 3.62, 7.911], [9.507, 8.197, 8.029], [6.361, 9.835, 7.284], [0.092, 5.511, 7.566], [8.267, 9.584, 5.273], [9.292, 6.999, 4.683], [8.989, 0.721, 7.858], [4.374, 7.734, 5.93], [3.048, 8.917, 3.349], [10.513, 9.371, 3.665], [2.202, 10.337, 6.052], [1.223, 10.447, 8.874], [3.048, 7.934, 0.745], [9.528, 4.589, 2.588], [5.432, 8.575, 1.705], [7.287, 7.887, 10.372], [4.407, 6.328, 3.054], [6.206, 3.132, 2.967], [8.302, 2.628, 5.029], [9.025, 9.79, 10.426], [2.121, 5.499, 10.055], [0.885, 1.44, 4.057], [9.185, 1.219, 2.503], [7.032, 6.738, 7.61], [6.781, 5.426, 4.912], [4.963, 7.139, 9.297], [6.543, 0.633, 1.629], [6.438, 1.567, 9.359], [4.368, 4.172, 0.887], [0.703, 4.202, 4.57], [2.971, 2.483, 5.401], [1.292, 7.614, 5.989], [4.216, 9.967, 9.665], [5.976, 4.792, 9.323], [10.3, 3.051, 9.488], [2.512, 2.344, 10.356]], "Zn": [[5.646, 8.04, 7.388], [5.347, 0.716, 7.989], [2.767, 10.523, 2.33], [9.952, 6.971, 6.472], [1.34, 3.789, 9.948], [7.652, 2.339, 1.868], [6.746, 4.972, 6.92], [8.262, 5.685, 3.717], [0.157, 1.456, 8.546], [1.301, 8.002, 4.086], [1.015, 6.653, 8.849], [9.822, 2.846, 3.973], [2.874, 0.887, 9.214], [5.443, 10.232, 0.493], [8.562, 5.005, 0.917], [8.821, 2.273, 6.772], [1.491, 6.776, 0.924], [5.327, 1.375, 3.08], [3.701, 9.518, 5.167], [8.455, 9.542, 7.194], [2.303, 2.947, 3.727], [0.498, 9.699, 10.514], [8.04, 0.585, 9.515], [9.401, 4.562, 8.705], [2.861, 6.649, 6.733], [1.084, 4.199, 6.489], [5.253, 6.503, 4.74], [6.553, 3.376, 4.82], [8.265, 10.252, 1.643], [5.514, 4.853, 2.223], [6.588, 10.265, 5.277], [4.102, 5.245, 9.849], [1.406, 9.163, 7.349]]}}, "run_times": ["melt and quench on the learned potential PET-MAD-S 1.6 (with VASP's single points, to correct its pressure), 4 runs (96 to 105 atoms): 1,736 to 3,505 s each on 16 vCPUs (AMD EPYC, Intel Xeon).", "r²SCAN+rVV10 relaxation in VASP, 6 runs (96 to 105 atoms): 587 to 1,352 s each on 16 vCPUs (AMD EPYC, Intel Xeon).", "r²SCAN response to a field in VASP, 4 runs (96 to 105 atoms): 1,164 to 2,052 s each on 16 vCPUs (AMD EPYC, Intel Xeon).", "r²SCAN+rVV10 force constants in VASP, 4 runs (96 to 105 atoms): 1,079 to 1,681 s each on 16 vCPUs (AMD EPYC, Intel Xeon).", "r²SCAN+rVV10 elastic constants in VASP, 6 runs (96 to 105 atoms): 1,631 to 2,610 s each on 16 vCPUs (AMD EPYC, Intel Xeon).", "HSE06 levels in VASP, 4 runs (96 to 105 atoms): 161 to 292 s each on 16 vCPUs (AMD EPYC, Intel Xeon).", "r²SCAN optical spectrum in VASP, 4 runs (96 to 105 atoms): 1,023 to 1,717 s each on 16 vCPUs (AMD EPYC, Intel Xeon).", "melt and quench on the learned potential PET-MAD-S 1.6, 2 runs (96 atoms): 3,038 to 3,319 s each on 16 vCPUs (AMD EPYC)."]}